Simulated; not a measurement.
{"property": "formation energy and charge levels of a defect in a 2D semiconductor or insulator", "host": "monolayer TiS₃ (ZrSe₃ type)", "formula": "TiS3", "defect": "an adatom of S", "symbol": "S_ad", "series": ["Adatoms on monolayer TiS₃, with what is put in changing", "Monolayers with S as an adatom, with the host changing"], "method": "Plane-wave PAW DFT in our DFT code, on a free-standing monolayer that repeats only in its plane, with no symmetry and no vibrations. r²SCAN+rVV10 made 120 rough relaxations in a cell of 64 sites at one k-point, from different sites, remade bonds, random moves and net spins, and from the lowest neutral shapes among 120 relaxations in the learned potential PET-MAD and in another. r²SCAN+rVV10 relaxed the lowest few at each charge in the main cell of 192 sites at Γ, and HSE06, which has no dispersion here, relaxed the lowest few of those, and each charge's shape at the next. r²SCAN+rVV10 also tried HSE06's lowest. rev-vdW-DF2 relaxed only r²SCAN+rVV10's lowest, or failing that HSE06's. Each of these three functionals has its own lattice, which is held. Forces were brought under 0.025 eV/Å. The charges from −2 to +2 were tried. The screened hybrid is a single point on HSE06's structure. It is r²SCAN with a share of exact exchange that follows the sheet's calculated screening, from 8% at short range to 100% at long range. Spin–orbit coupling is only in the values that name it, which are single points with any moment along the normal. Each listed charge's lowest state in the main cell was tested by our DFT code's search for lower electronic states. A charged cell is corrected to a lone defect by our own form of the dielectric-slab correction (after Komsa and others, Phys. Rev. X 4, 031044), with r²SCAN+rVV10's static polarisabilities and the far atoms' potentials. The large cell has 320 sites.", "lab_check_and_known_error": "This kind missed its lab check for levels, sites and ionisation energies, and passed it for the type of doping. The levels were measured by tunnelling in Mo and W dichalcogenides on substrates, while these sheets are free, and are themselves uncertain by 0.1 to 0.35 eV. With spin–orbit shifts added, HSE06's one-electron levels missed 21 measured depths by 0.30 eV on average (14% of the gap, against a mark of 10%), mostly by being shallower, and ordered 87% of clearly different pairs rightly. Its charge transition levels missed 12 by 0.29 eV (15%), the screened hybrid's by 0.27 (14%), and both ordered only 55% rightly. HSE06 had the measured type of doping in 24 of 26 cases, and the site, shape or spin in 10 of 14, some of them measured on thicker crystals, and two hosts' ionisation energies missed by 3% on average. Before doubtful measurements were set aside those were 25 of 29, 10 of 15 and, for three hosts, 6%. No formation energy was checked against a measurement. In r²SCAN+rVV10, and mostly in Mo and W dichalcogenides, a cell about twice as large moved formation energies and levels by 0.02 eV on average (under 1% of the mean energy or gap), though a shallow carrier's can move by 0.2. In that functional VASP repeated 49 formation energies to 0.02 eV on average (0.7% of their mean size), and 99 levels to under 0.01 eV (0.3% of the gap). In 59 cases from across this kind, a search with three times the starts found an HSE06 state that was over 0.1 eV lower (4% of a typical gap) at 10 of 195 charges, by up to 0.85 eV, though at none in a Mo or W dichalcogenide.", "definitions": "A defect counts as named while its guests stay near their sites and no other atom leaves its own by most of a bond. Other defects of the same atoms, such as swaps, weren't searched in full. Charge transition levels are thermodynamic, between the lowest shapes and spins found at each charge, and include the weakly screened energy of charging a sheet in vacuum. Of the band gaps, only the screened hybrid's and G₀W₀'s have that energy too, so a level just beyond another method's edge (a negative depth) can be inside a free sheet's gap. The screened hybrid's depths can be a few tenths of an eV too large, as its gap is mostly wider than G₀W₀'s and lacks spin–orbit coupling. A substrate or a dielectric would narrow the gap, and make donors and acceptors shallower. A carrier spreads over the cell if its mean weight on the outer half of the atoms is over 60% of that on all. A charge that is only such a carrier isn't counted, and a method that doesn't hold a charge has no value for its levels. A defect that is positive at mid-gap acts as a donor, and one that is negative as an acceptor, while a neutral one may still be a deep trap. There two charges are given where a level lies within 0.1 eV, and a neutral defect's spread carrier counts as given up. The screening length is 2π times the in-plane polarisability. One-electron levels are Kohn–Sham eigenvalues above that method's valence band, aligned by the far atoms with no charge correction. They're among the ten bands on either side of the last filled one, less those that spread over the cell. Without spin or spin–orbit coupling each holds two electrons. HSE06's solid reservoirs have r²SCAN+rVV10's cells, which are scaled to its own minimum unless they hold layers, chains or molecules. In a limit that is rich in one of the host's elements, the monolayer sets the other's, and no further compound is considered. A method in which the monolayer is unstable against its elements has no such limits. Heights count from the bent sheet, and nearest atoms are in Å from the defect's middle, with z along the normal. Moments are Hirshfeld's. A small v is a vacancy.", "notes": ["S_ad(0) is counted, in r²SCAN+rVV10 and the runs that start from it, with another shape. There: One S lies 1.11 Å beyond the sheet's outer plane of atoms, bridging two atoms, with 2 S at 2.07 Å and 1 Ti at 2.63 Å. Of the host's atoms, these have drawn apart: S–S from 2.04 to 2.82 Å.", "In HSE06 the level to the charge +2 lies well inside the valence band, and isn't listed.", "At the charge +1 the atoms ended as another defect than HSE06's, or didn't settle, in rev-vdW-DF2, so those values are left out.", "At the charge -1, r²SCAN+rVV10 didn't hold a further electron at the defect.", "At the charge -2, r²SCAN+rVV10 didn't hold a further electron at the defect."], "host_values": {"lattice_constants_Å": {"HSE06": [3.395, 5.007], "r²SCAN+rVV10": [3.401, 5.007], "rev-vdW-DF2": [3.396, 4.993]}, "bonds_in_HSE06_Å": {"S–S": [2.03], "Ti–S": [2.44, 2.47, 2.66]}, "band_gap_eV": {"HSE06": 1.09, "screened hybrid": 1.51, "r²SCAN+rVV10": 0.52, "rev-vdW-DF2": 0.3, "r²SCAN+rVV10 with spin–orbit coupling": 0.52, "G₀W₀ from r²SCAN, on HSE06's structure": 1.37}, "valence_band_from_the_vacuum_eV": {"HSE06": -5.76, "screened hybrid": -6.03, "r²SCAN+rVV10": -5.59, "rev-vdW-DF2": -5.58, "r²SCAN+rVV10 with spin–orbit coupling": -5.59}, "static_screening_length_in_r²SCAN+rVV10_Å": 69.6, "formation_energy_eV_per_formula_unit": {"HSE06": -4.48, "r²SCAN+rVV10": -4.47, "rev-vdW-DF2": -4.16}}, "formation_energy_when_neutral_eV": {"caution": "Some of these results are doubtful; see the notes after them.", "from α-S": {"HSE06": 1.27, "r²SCAN+rVV10": 1.25, "rev-vdW-DF2": 1.05, "r²SCAN+rVV10 in the large cell": 1.3}, "Ti-rich": {"HSE06": 2.76, "r²SCAN+rVV10": 2.74, "rev-vdW-DF2": 2.43}, "S-rich": {"HSE06": 1.27, "r²SCAN+rVV10": 1.25, "rev-vdW-DF2": 1.05}, "notes_on_the_results": {"caution": ["The defect overlaps its images, so this value depends on the cell's size. In r²SCAN+rVV10 it moves by +0.14 eV from Γ to the zone's boundary. At the charge 0, r²SCAN+rVV10 has another shape or spin than HSE06, and rev-vdW-DF2 starts from that."]}}, "energy_released_as_the_free_neutral_atom_joins_the_sheet_eV": {"HSE06": 1.56, "r²SCAN+rVV10": 1.82, "rev-vdW-DF2": 2.1, "r²SCAN+rVV10 in the large cell": 1.77}, "charge_with_the_Fermi_level_at_mid_gap": {"HSE06": "0", "screened hybrid": "0", "r²SCAN+rVV10": "0"}, "charges_stable_within_the_gap": {"HSE06": [1, 0], "screened hybrid": [1, 0]}, "charge_transition_levels": [{"transition": "(+1/0)", "caution": "Some of these results are doubtful; see the notes after them.", "from_the_vacuum_eV": {"HSE06": -5.34, "screened hybrid": -5.38, "r²SCAN+rVV10": -5.52, "r²SCAN+rVV10 with spin–orbit coupling": -5.52, "r²SCAN+rVV10 in the large cell": -5.47}, "above_the_valence_band_eV": {"HSE06": 0.43, "screened hybrid": 0.65, "r²SCAN+rVV10": 0.07, "r²SCAN+rVV10 with spin–orbit coupling": 0.07, "r²SCAN+rVV10 in the large cell": 0.12}, "below_the_conduction_band_eV": {"HSE06": 0.66, "screened hybrid": 0.85, "r²SCAN+rVV10": 0.45, "r²SCAN+rVV10 with spin–orbit coupling": 0.45, "r²SCAN+rVV10 in the large cell": 0.4}, "notes_on_the_results": {"caution": ["At the charge 0, r²SCAN+rVV10 has another shape or spin than HSE06, and rev-vdW-DF2 starts from that."]}}], "agreement_of_the_methods": "HSE06, r²SCAN+rVV10 and rev-vdW-DF2 agree on the sign of the formation energy from the elements, and span 0.22 eV, or 17% of the largest. HSE06, screened hybrid and r²SCAN+rVV10 agree on its charge at mid-gap. From the vacuum, the 3 functionals' (+1/0) levels span 0.18 eV, or 16% of HSE06's gap.", "states": [{"charge": 1, "method": "HSE06", "net_spin_μB": 1, "structure": "One S lies 1.95 Å outwards and 0.69 Å sideways from a site of S, with 2 S at 1.91 and 2.11 Å. From it, that site's other neighbours are 2 Ti at 4.06 and 4.13 Å. One S lies 2.94 Å beyond the sheet's outer plane of atoms, leaning from its nearest atom, with 1 S at 1.91 Å.", "largest_moments_μB": ["S 0.60", "S 0.33"], "Bader_charges_e": ["S +0.12", "S -0.00"], "one_electron_levels_in_the_gap_eV": {"HSE06": [], "r²SCAN+rVV10 with spin–orbit coupling": ["0.44 (×2): empty"]}, "charge_correction_eV": 0.72, "nearest_atoms": ["S -0.36 0.20 4.72", "S 0.64 -1.10 5.71", "S -0.29 -0.21 2.65", "Ti -2.20 -0.11 1.12", "Ti 1.64 -0.12 1.12", "S -0.28 3.77 2.77", "S 1.42 2.35 0.42", "S -1.99 2.35 0.42", "S 3.10 0.89 2.75", "S -3.66 0.90 2.74", "S -0.28 -0.13 -0.43"], "next_states_found": [{"higher_by_eV": {"HSE06": 0.3}, "net_spin_μB": 1, "structure": "One S lies 1.53 Å outwards and 0.32 Å sideways from a site of S, with 2 S at 2.02 and 2.08 Å. From it, that site's other neighbours are 2 Ti at 3.72 and 3.74 Å. One S lies 2.29 Å beyond the sheet's outer plane of atoms, bridging two atoms, with 2 S at 2.02 and 2.08 Å. Of the host's atoms, these have drawn apart: S–Ti from 2.47 to 3.55 Å."}]}, {"charge": 0, "method": "HSE06", "net_spin_μB": 0, "structure": "One S lies 1.45 Å beyond the sheet's outer plane of atoms, in line with a site of S on the sheet's far side along the normal, with 2 S at 2.09 Å. Of the host's atoms, these have drawn apart: S–S from 2.03 to 2.72 Å.", "Bader_charges_e": ["S -0.06"], "one_electron_levels_in_the_gap_eV": {"HSE06": [], "r²SCAN+rVV10 with spin–orbit coupling": []}, "nearest_atoms": ["S 0.00 0.00 4.25", "S -0.03 -1.36 2.67", "S -0.03 1.36 2.67", "Ti 1.66 0.00 1.34", "Ti -1.71 0.00 1.35", "S 3.35 -1.01 2.82", "S 3.35 1.02 2.82"], "next_states_found": [{"higher_by_eV": {"HSE06": 0.02}, "net_spin_μB": 0, "structure": "One S lies 1.09 Å beyond the sheet's outer plane of atoms, bridging two atoms, with 2 S at 2.06 Å and 1 Ti at 2.61 Å. Of the host's atoms, these have drawn apart: S–S from 2.03 to 2.80 Å."}, {"higher_by_eV": {"HSE06": 0.15}, "net_spin_μB": 0, "structure": "One S lies 2.06 Å beyond the sheet's outer plane of atoms, leaning from its nearest atom, with 1 S at 1.94 Å."}]}], "lowest_neutral_shapes_of_the_search": [{"method": "r²SCAN+rVV10, roughly, in the small cell", "above_the_lowest_eV": 0.0, "net_spin_μB": 0, "structure": "One S lies 2.09 Å beyond the sheet's outer plane of atoms, leaning from its nearest atom, with 1 S at 1.94 Å."}, {"method": "r²SCAN+rVV10, roughly, in the small cell", "above_the_lowest_eV": 0.04, "net_spin_μB": 0, "structure": "One S lies 1.47 Å beyond the sheet's outer plane of atoms, in line with a site of S on the sheet's far side along the normal, with 2 S at 2.10 Å. Of the host's atoms, these have drawn apart: S–S from 2.04 to 2.73 Å."}, {"method": "r²SCAN+rVV10, roughly, in the small cell", "above_the_lowest_eV": 0.11, "net_spin_μB": 0, "structure": "One S lies 1.17 Å beyond the sheet's outer plane of atoms, bridging two atoms, with 2 S at 2.08 Å and 1 Ti at 2.70 Å. Of the host's atoms, these have drawn apart: S–S from 2.04 to 2.81 Å."}, {"method": "r²SCAN+rVV10, roughly, in the small cell", "above_the_lowest_eV": 0.25, "net_spin_μB": 0, "structure": "One S lies 0.89 Å outwards and 0.96 Å sideways from a site of S, with 2 S at 2.05 Å and 1 Ti at 2.62 Å. From it, that site's other neighbours are 1 Ti at 3.41 Å. One S lies 0.52 Å outwards and 1.08 Å sideways from a site of S, with 1 S at 2.05 Å and 1 Ti at 2.49 Å."}], "run_times": ["r²SCAN+rVV10 single point in our DFT code (64 atoms): 19 s on 4 vCPUs (AMD EPYC).", "r²SCAN+rVV10 rough relaxations of the search, up to eight in turn, in our DFT code, 21 runs (65 atoms): 89 to 2,471 s each on 4 vCPUs (AMD EPYC, Intel Xeon).", "relaxations with a learned potential, and not DFT (65 atoms): 12 s on one shared H100.", "relaxations with the learned potential PET-MAD, and not DFT (65 atoms): 146 s on 16 vCPUs (AMD EPYC).", "r²SCAN+rVV10 single point in our DFT code, 5 runs (192 to 193 atoms): 58 to 254 s each on 16 vCPUs (AMD EPYC, AMD EPYC 9755, Intel Xeon).", "r²SCAN+rVV10 relaxation in our DFT code, 13 runs (193 atoms): 178 to 922 s each on 16 vCPUs (AMD EPYC, Intel Xeon).", "HSE06 single point in our DFT code (192 atoms): 14 s on one H200.", "HSE06 relaxation in our DFT code, 11 runs (193 atoms): 15 to 48 s each on one H100.", "HSE06 search for a lower electronic state in our DFT code, 4 runs (193 atoms): 43 to 65 s each on one H100.", "r²SCAN+rVV10 search for a lower electronic state in our DFT code, 5 runs (193 atoms): 469 to 1,142 s each on 16 vCPUs (Intel Xeon).", "screened hybrid single point in our DFT code (192 atoms): 42 s on one H200.", "screened hybrid single point with a search for a lower electronic state in our DFT code, 3 runs (193 atoms): 60 to 127 s each on one H100.", "rev-vdW-DF2 single point in our DFT code (192 atoms): 39 s on 16 vCPUs (AMD EPYC).", "rev-vdW-DF2 relaxation with a search for a lower electronic state in our DFT code, 3 runs (193 atoms): 78 to 811 s each on 16 vCPUs (AMD EPYC, Intel Xeon).", "r²SCAN+rVV10 spin–orbit single point in our DFT code (192 atoms): 20 s on one H200.", "r²SCAN+rVV10 spin–orbit single point with a search for a lower electronic state in our DFT code, 3 runs (193 atoms): 27 to 46 s each on one H100.", "r²SCAN+rVV10 single point in our DFT code (320 atoms): 13 s on one H200.", "r²SCAN+rVV10 relaxation in our DFT code, 3 runs (321 atoms): 21 to 50 s each on one H100."]}